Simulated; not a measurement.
{"what": "Modifying a surface, as before an etch: added HF, on a rearranged form of bare anatase TiO₂(001)", "coverage": "1 HF molecule in the cell, which is 0.8 per nm², or 1/9 for each (1×1) cell of the unreconstructed face", "series": "The coverage changes, through 1, 2, 4, 7, 9 and 14 in the cell.", "method": "Plane-wave PAW DFT in our DFT code, with a smooth cutoff centred on 570 eV, a Γ-centred 2×2 mesh, a dipole correction, and Gaussian smearing of 0.02 eV, extrapolated to zero. Slabs and gases were relaxed in r²SCAN+rVV10. RPBE, rev-vdW-DF2 and HSE06 are single points on the r²SCAN+rVV10 structures and lattice, and of those only rev-vdW-DF2 has dispersion. The cell keeps the untreated lattice, so a modified layer can be strained. Energies have no zero-point, thermal or spin–orbit terms, and none is a barrier. Each slab's energy had a search for lower electronic states, spin-polarised ones included (a lighter one in HSE06). Each gas is the lowest of a few shapes, in each functional's own lowest spin, which needn't be the measured ground state.", "starting_surface": "Ti₃₆O₇₂, over 128.3 Å². The slab was cut from the bulk crystal, with 4 trilayers, of which the lowest 2 are held. Its back is bare and relaxed. This slab is the plain cut, which leaves out any reconstruction of the real clean face. An adsorbate can open its strained Ti–O–Ti bridges. All that, and any count in its name, describes the surface as it was first made. A further search with nothing added, on learned potentials and then in DFT, found a rearranged form, which is the start here. Its energy against the first, in eV a cell, is -0.79 in r²SCAN+rVV10, -2.06 in RPBE and -0.95 in rev-vdW-DF2. Back bonds broken: 8 Ti–O. New ones: 3 Ti–O. Atoms other than H, N, O, S and halogens that lie over 1.2 Å from the first places that they best match: 2 Ti (up to 2.6 Å). Its top, from which heights count, lies 1.7 Å above the first form's. A real surface needn't have this form.", "search": "Basin hopping with short anneals, on the learned potentials PET-MAD-XS and PET-MAD-S (1.6), which have no spin, tried 4,093 structures, with the added atoms on the surface, in its bonds and beneath it. The lowest from a search that began on the surface as it was first made was a start and a candidate too. The lowest structures with other added elements were also tried here, first on a learned potential. The surface's own atoms could move, but none was added or lost. A structure didn't count if a molecule had come off (but for a hydride that hydrogen bonds hold), if two like added atoms had bonded, if one lay among the held atoms, or if it stood over 6 Å above the starting top. DFT calculated 5 of them and relaxed 3, with PET-MAD-S choosing the optimiser's steps. The lowest in this cell needn't be the real surface's form, nor one that it can reach.", "known_errors": "This surface's values haven't been checked against measurements. On elemental metals, r²SCAN+rVV10 overbound 14 measured adatoms by a mean 12% of their bonds (0.41 eV), and RPBE erred by 5%. Against nine measured enthalpies of reactions among main-group gases, the bare electronic energies were off by a mean 2% (0.16 eV) in r²SCAN+rVV10, 8% in RPBE, 5% in rev-vdW-DF2 and 2% in HSE06. Against four of tungsten's fluorides, which also lack spin–orbit coupling, r²SCAN+rVV10 overbound by a mean 7% (0.9 eV). Removal energies haven't been checked against measurements, and aren't etch rates. They can jump by several eV between coverages, with how well the hole heals. Of about 1,600 whose remaining atoms another calculation also reached, a fifth were over 10% lower with the rest in its lowest known form. RPBE's removal energies can be far below the others'. In one test each on Si, TiN and HfO₂, relaxing the slabs in RPBE at its own volume raised them by 1, 5 and 19% (up to 0.65 eV), which closed under a fifth of that difference. A second search, twice as hard and from another seed, ended over 0.05 eV a cell above or below the first in 3 of 78 plain overlayers, and in 33 of 76 rebuilt layers. Those 33 differed by a median 3% of the mean reaction energy (0.04 eV), and four by over 10%. On the same structures and one k-point, VASP differed from our DFT code by a mean 0.7% in both 173 reaction energies (0.01 eV) and 100 removal energies (0.03 eV). Lower structures can still have been missed. A rebuilt layer's shift of levels depends on the structure that its search ended in, which all the methods share. In 76 such layers a second search moved it by a mean 22% (0.24 eV) in r²SCAN+rVV10, and by up to 2 eV, with a change of sign. It moved 78 plain overlayers' shifts by a mean 4%, and seven of those by 0.05 to 0.5 eV.", "lowest_structure_in_r²SCAN+rVV10": "Back bonds broken in the cell: 1. Added atoms that lie beneath a neighbour, other than H on N, O or a halogen: 0. Still whole: 0 of the 1 HF.", "reaction_energies_eV (negative is downhill)": [{"reaction": "HF(g) → HF(surface, split or whole)", "mean_from_the_starting_surface": {"r²SCAN+rVV10": -3.04, "RPBE": -2.44, "rev-vdW-DF2": -2.75, "HSE06": -3.05}, "methods_on_its_sign": "they agree"}], "the_modified_layer": {"about": "All in r²SCAN+rVV10, as means over each group. For the surface's own atoms, two numbers are the values before and after the modification. Bonds are judged by distance. A back bond joins two of the starting surface's atoms, other than H and terminal groups, and counts as broken once it's 25% longer or another atom has gone into it. ICOHP (more negative for a stronger covalent bond, and not a bond energy) and the bond order ICOBI come from our DFT code's own, still provisional projection, and compare only between bonds of the same elements. Bader's charges are left out where their basins are in doubt. Löwdin's depend on the projection, and show only trends.", "added_atoms": [{"atoms": "1 F, bonded to 1 Ti", "height_over_those_Å": 1.5, "Bader_charge_e": -0.69, "Löwdin_charge_e": -0.46, "F–Ti": {"length_Å": 1.808, "ICOHP_eV": -5.35, "ICOBI": 0.73}}, {"atoms": "1 H, bonded to 1 O", "height_over_those_Å": 0.25, "Bader_charge_e": 0.66, "Löwdin_charge_e": 0.42, "H–O": {"length_Å": 0.975, "ICOHP_eV": -9.59, "ICOBI": 0.72}}], "lowest_and_highest_added_atom_over_the_starting_top_Å": [-0.37, -0.32], "mean_distance_to_the_nearest_like_added_atom_Å": {"F": 11.33, "H": 11.33}, "the_surface's_atoms": [{"atoms": "1 O, bonded to 1 H of the added atoms", "rise_Å": 0.87, "Bader_charge_e": [-1.11, -1.14], "change_of_Löwdin_charge_e": 0.07, "back_bonds_an_atom": {"before": 2.0, "kept": 1.0, "broken": 1.0}, "kept_back_bonds": {"to": "Ti", "length_Å": [1.745, 1.759], "ICOHP_eV": [-7.92, -7.09], "ICOBI": [1.517, 1.228]}}, {"atoms": "1 Ti, bonded to 1 F of the added atoms", "rise_Å": 0.04, "Bader_charge_e": [2.25, 2.31], "change_of_Löwdin_charge_e": 0.04, "back_bonds_an_atom": {"before": 4.0, "kept": 3.0, "broken": 1.0}, "kept_back_bonds": {"to": "O", "length_Å": [1.777, 1.792], "ICOHP_eV": [-6.7, -6.37], "ICOBI": [1.151, 1.021]}}], "broken_back_bonds_in_the_cell": 1}, "levels_eV": {"about": "The edges are the highest filled and lowest empty levels on the mesh, from the vacuum over the top face. The whole slab's are often states of its untreated back, so the upper half's take only levels with a third or more of their weight above about the starting slab's middle, and can jump by 1 eV or more as a level crosses that share. They are a thin slab's, which may be surface states, and aren't the bulk's ionisation energy or electron affinity.", "edges": {"r²SCAN+rVV10": {"before": {"whole_slab": [-7.1, -4.71], "upper_half": [-7.31, -4.43]}, "after": {"whole_slab": [-7.53, -5.14], "upper_half": [-8.03, -4.85]}}, "HSE06": {"before": {"whole_slab": [-7.83, -4.29], "upper_half": [-8.03, -4.0]}, "after": {"whole_slab": [-8.29, -4.76], "upper_half": [-8.79, -4.76]}}}, "rise_of_the_vacuum_level_over_the_held_atoms'_potential": {"r²SCAN+rVV10": 0.43, "RPBE": 0.41, "rev-vdW-DF2": 0.39, "HSE06": 0.46}}, "other_structures": {"others_that_r²SCAN+rVV10_relaxed_to_within_0.01_to_0.2_eV_a_cell": 1}, "structure": {"about": "Relaxed in r²SCAN+rVV10, in Cartesian Å, and without its 80 deepest atoms.", "cell": [[11.325, 0.0, 0.0], [0.0, 11.325, 0.0], [0.0, 0.0, 28.0]], "added": ["F 3.77 6.14 11.52", "H 3.77 7.82 11.48"], "others": ["O 9.43 5.63 11.84", "O 3.77 8.76 11.22", "Ti 9.43 4.22 10.67", "Ti 9.43 7.03 10.66", "O 10.92 3.17 10.64", "O 7.94 3.17 10.64", "O 10.91 8.08 10.61", "O 7.95 8.08 10.61", "O 3.77 3.38 10.48", "O 3.77 0.13 10.30", "O 0.04 11.30 10.29", "O 7.49 11.30 10.29", "Ti 3.77 5.13 10.03", "Ti 3.77 9.74 9.76", "Ti 11.31 1.67 9.63", "Ti 11.32 9.59 9.63", "Ti 7.55 1.67 9.63", "Ti 7.54 9.59 9.62", "Ti 3.77 1.80 9.59", "O 9.43 5.62 9.38", "O 5.66 9.44 9.27", "O 1.88 9.44 9.27", "O 1.85 1.86 9.24", "O 5.68 1.86 9.24", "O 9.43 9.71 9.15", "O 9.43 1.58 9.15", "O 5.15 5.53 8.97", "O 2.39 5.54 8.97"]}, "run_times": ["r²SCAN+rVV10 relaxation of the starting surface in our DFT code, with other functionals' single points, 2 runs (108 atoms): 575 to 1,186 s each on 16 vCPUs (AMD EPYC, AMD EPYC 9755).", "r²SCAN+rVV10 relaxations of a gas in our DFT code, with other functionals' single points (2 atoms): 1,851 s on 8 vCPUs (AMD EPYC).", "relaxations with the treatment undone, on the learned potential PET-MAD-S (1.6): 58 s on 16 vCPUs (AMD EPYC 9755).", "HSE06 single points in our DFT code, from r²SCAN+rVV10's states, 2 runs (108 to 110 atoms): 47 to 60 s each on one H100.", "basin hopping on the learned potentials PET-MAD-XS and PET-MAD-S (1.6), 2 runs (110 atoms): 795 to 1,762 s each on 16 vCPUs (AMD EPYC, Intel Xeon).", "r²SCAN+rVV10 relaxations of a coverage's candidates in our DFT code, with other functionals' single points (110 atoms): 1,522 s on 16 vCPUs (AMD EPYC 9755).", "relaxations with a learned potential, and not DFT, 4 runs (110 atoms): 1 to 2 s each on one shared H100.", "a look for atoms to remove, on the learned potential PET-MAD-S (1.6): 1 s on 16 vCPUs (Intel Xeon Platinum 8488C)."]}